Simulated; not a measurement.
{"formula": "SrCaNF", "space_group": "R3m", "property": "point defect", "of": {"defect": "C on N's site"}, "method": {"name": "HSE06 supercell at one k-point, with the atoms held where r²SCAN left them after a search in PBEsol, and corrected for its size", "program": "VASP 6.6.1, with our DFT code for the band gap and the permittivities, and pydefect 0.10.1 for the correction"}, "notes": ["Charges from +3 to −1 were calculated, in a supercell of 48 atoms whose images lie 9.6 Å apart. There, at one mean-value k-point, away from Γ, VASP relaxed 15 defect structures with PBEsol, and then, with r²SCAN, the best at each charge that the defect held. A relaxation stops, often at its first step in the second functional, once it is predicted to gain under 4 meV more in the first or 8 meV in the second, and that gain is counted. One that runs out of steps may have up to 50 meV left. The size correction (after Kumagai and Oba) uses a static permittivity of 12 to 22 by axis.", "Each charge's spin was chosen at a k-point that splits degenerate levels, and in PBEsol unless another came close there, so a higher one may be the true one. Only the nearest neighbours are listed, so longer bonds may be left out.", "The remaining notes are on the crystal's structure and ground state.", "The gap in r²SCAN is typically 20 to 30% too narrow, by our tests."], "caution": "Some of these results are doubtful; see the notes after them.", "values": {"host_band_gap_eV": 2.85, "stable_charges": null, "transition_levels": [{"charges": "+2/+1", "above_valence_band_eV": null, "below_conduction_band_eV": null}, {"charges": "+1/0", "above_valence_band_eV": 1.2, "below_conduction_band_eV": 1.65}, {"charges": "0/-1", "above_valence_band_eV": 1.98, "below_conduction_band_eV": 0.87}]}, "structure": {"cell": {"a": 3.644, "c": 17.791}, "sites": [["Sr", "3a", 0, 0, 0], ["Ca", "3a", 0, 0, 0.4805], ["N", "3a", 0, 0, 0.7462], ["F", "3a", 0, 0, 0.2378]], "relaxed_in": "r²SCAN", "starting_structure": "a calculated one from the Open Quantum Materials Database"}, "ground_state": {"method": "r²SCAN", "program": "our DFT code", "energy_above_hull_meV_per_atom": 21, "magnetic_order": "none"}, "notes_on_the_results": {"notes": ["VASP then ran HSE06 on four of the defect's structures and on the perfect cell, with the atoms held. Those are the states that were stable in r²SCAN or might become so, and the hybrid hasn't tested any other charge. The valence-band top is the perfect cell's highest level, moved by r²SCAN's step from its k-point to the true top, and the gap of 2.9 eV is HSE06's by our DFT code.", "The study in r²SCAN has these doubts. At a charge of +2, but for the move of the valence-band top to HSE06's, holes are bound hardly more deeply than in the perfect crystal, if at all, and may lie on the host. So that charge isn't counted. Whether a charge more positive than +1 is stable isn't known, since that turns on an energy that this method can't give. The hybrid ran only on its structures, so a level beside a charge of +2 isn't settled here either.", "As the Fermi level rises through the gap, the defect's charge seems to go from +2 to +1, then 0, then −1. (+2/+1) isn't settled, and came out 0.03 eV above the valence-band top and 2.82 eV below the conduction-band bottom. (+1/0) lies 1.20 eV above the valence-band top and 1.65 eV below the conduction-band bottom. (0/−1) lies 1.98 eV above the valence-band top and 0.87 eV below the conduction-band bottom.", "Counting from the valence-band top, the study from r²SCAN's energies, in the same gap, has (+2/+1) at 0.22 eV; (+1/0) at 1.24 eV; (0/−1) at 2.01 eV. Not all of that study's levels are settled.", "At a charge of −1, it has 3 Ca at 2.46 Å and 3 Sr at 2.55 Å, where N had 3 Ca at 2.42 Å and 3 Sr at 2.54 Å. At a charge of 0, with one unpaired electron and 70% of the atoms' spin on one C, it has 3 Ca at 2.49 to 2.52 Å and 3 Sr at 2.57 to 2.63 Å, where N had 3 Ca at 2.42 Å and 3 Sr at 2.54 Å. At a charge of +1, with two unpaired electrons and 71% of the atoms' spin on one C, it has 3 Ca at 2.58 Å and 3 Sr at 2.67 Å, where N had 3 Ca at 2.42 Å and 3 Sr at 2.54 Å. At a charge of +2, with three unpaired electrons and 67% of the atoms' spin on one C, it has 3 Ca at 2.63 Å and 3 Sr at 2.72 Å, where N had 3 Ca at 2.42 Å and 3 Sr at 2.54 Å.", "That near the valence-band top, and at so high a charge, (+2/+1) may not lie in the gap at all, given the error of the correction for the cell's size.", "HSE06 often makes so wide a gap too narrow, by a few tenths of an eV or, in the widest, by over 2 eV, so levels may lie further from one edge or both than is given, and one just inside the true gap may be missed."], "on_the_method": {"known_error": "Only two deep acceptors' levels were checked, which were 0.06 and 0.13 eV deeper than measured."}}, "run_times": {"this_property": ["Our DFT code, r²SCAN single point (4 atoms, 196 k-points): 6 s on 4 vCPUs (Intel Xeon).", "Our DFT code, HSE06 single point with band energies (4 atoms, 196 k-points, bands at 2 k-points): 16 s on 16 vCPUs (AMD EPYC).", "Our DFT code, r²SCAN single point with band energies (4 atoms, 256 k-points, bands at 4 k-points): 6 s on 4 vCPUs (Intel Xeon).", "Our DFT code, r²SCAN DFPT Γ-point phonons, permittivity and Born charges with their ground state (4 atoms, 242 k-points, further k-points of its own for the field's response): 27 s on 4 vCPUs (Intel Xeon).", "pydefect, finite-size charge corrections, 20 runs: 1 to 3 s each on 4 vCPUs, summing to 34 s.", "Its runs, timed or not, include those on the perfect crystal, and the semilocal search for the defect's structures."]}}